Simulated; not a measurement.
{"material": "amorphous SiO₂/largely crystalline HfO₂ with an oxide layer of 50% V and 50% W", "family": "dipole layers between amorphous silica and largely crystalline hafnia", "design": {"dopant": "V", "codopant": "W", "share": 50}, "added_cations_1e14_per_cm2": {"V": 3.63, "W": 3.63}, "method": "Learned potentials made this structure. NEP89 quenched the two films, and PET-MAD relaxed them, and then, with every mass set to 25 u, melted the middle of the stack at 5000 K, held it at 3200 K for 4.5 ps, cooled it to 1400 K in 9 ps and then to 100 K, and relaxed it. r²SCAN at 500 eV (PAW, Γ point, dipole correction) then relaxed it for up to 12 steps, towards 0.12 eV/Å. Atoms tagged 0 stayed where the potentials put them, and those tagged 2 moved as one body. The undoped stacks' and crystalline oxides' values were calculated beforehand in the DFT code, with the same PAW files. A threshold shift is the vacuum step of a blank, which is the same stack with a layer of HfO₂, less this stack's. Each film's order is measured by the strongest Bragg peak of its outermost 12 cations, which is 1 in a perfect crystal. With only that many atoms, even a glass has a sizeable peak by chance. They are mostly atoms that are held during the melt, so either film can be less ordered nearer the layer. A cell counts only if a chain of bonds to oxygen joins the silica to the hafnia. By our own rule, a bond is within 1.25 times the sum of two covalent radii, or 3.1 Å for Ag, Cd, Hg, Tl, Pb, Bi and Po. This test wasn't applied to the blank's cells, or to those of the check against measurements.", "check_against_measurements": "This method missed its check: for six elements, differences between mean shifts were 0.32 V off, where 0.25 was allowed and predicting no change gives 0.44. That supports a large change's direction, and not its size. The other quantities are unchecked. No measured shift was compared for V. No measured shift was compared for W.", "limits": "There is no silicon channel, gate metal or fixed charge, and the layer was put at the interface by hand. The potentials have no explicit long-range electrostatics. PET-MAD's energies favour large dipoles more than r²SCAN's do, so it probably exaggerates differences between layers. The slab's free faces can set its gap. The melt's height is fixed by an assumed volume for each oxide, which the added thickness mostly repeats.", "zero_of_the_shifts": "The blank only adds HfO₂ to HfO₂, which should shift nothing, yet its vacuum step lies 0.26 ± 0.05 V from that of the stack with no layer, for an unknown cause. So the zero of these shifts is unsure by about that much, and those from the blank were mostly more negative than the measured ones. This layer's mean shift is negative from the blank and positive from the stack with no layer, so the calculation doesn't show which way it moves a threshold.", "threshold_shift_of_all_cells_V": {"mean": -0.227, "standard_error": 0.069, "cells": 107, "mean_from_the_stack_with_no_layer": 0.031}, "r2SCAN": {"vacuum_step_hafnia_less_silica_eV": -0.405, "slab_gap_eV": 1.491, "highest_filled_state_shares": {"O": 0.95, "Si": 0.0, "Hf": 0.04, "V": 0.01, "W": 0.0}, "lowest_empty_state_shares": {"O": 0.27, "Si": 0.02, "Hf": 0.0, "V": 0.7, "W": 0.0}, "threshold_shift_V": -1.221, "largest_force_left_eV_per_angstrom": 0.08, "dopants": {"V": {"effective_coordination_number": 4.02, "oxygen_bond_angstrom": 1.721, "share_of_its_oxygens_on_Si": 0.29, "share_of_its_oxygens_on_Hf": 0.59}, "W": {"effective_coordination_number": 5.14, "oxygen_bond_angstrom": 1.873, "share_of_its_oxygens_on_Si": 0.11, "share_of_its_oxygens_on_Hf": 0.72}}, "strongest_Bragg_peak_of_the_outermost": {"Hf": 1.0, "Si": 0.6}, "fewest_bonds_to_cut_to_part_the_films": 4, "Si_O_Si_bridges": 44, "oxygens_on_one_Si": 8, "O_O_bonds": 0}, "structure_from_the_learned_potentials": {"cell_angstrom": [10.5, 10.5, 31.0], "elements": "O Si O O O O O O O O O O O Si Si Si O O Si Si O O O O Si Si O Si Si O Si O Si O O O O Si O Si Si O O O Si O O O O O Si O O O O O O O Si O Si O Si O O Si Si Si Si O O O O Hf O O O Hf O O O Hf O O Hf O O Hf Hf O O Hf O O O O Hf O O O O Hf Hf O Hf O Hf Hf O Hf O O O Hf O O Hf O O Hf O O O Hf Hf O Hf O O O O Hf Hf O O Hf O O O O O Hf O O V O V O V V O O W O O W O W O O O O W O O O O O O O O O O O", "tags": "100110001110111100110010000011100110110001111101011010011110000111001100121121222111221122211111122121222221211212221121221121112212211221112221111111111111111111111111111111", "positions_angstrom": [[7.839, 5.939, 17.8], [8.002, 7.991, 6.374], [7.133, 3.147, 7.745], [7.893, 6.587, 9.818], [9.907, 5.185, 12.473], [8.863, 3.274, 5.837], [6.727, 7.056, 5.987], [1.797, 2.548, 8.824], [9.752, 7.813, 12.635], [0.815, 9.698, 15.327], [0.743, 6.641, 10.722], [3.029, 1.208, 6.91], [9.5, 10.403, 12.399], [6.804, 3.323, 14.204], [0.193, 3.844, 12.025], [3.991, 3.282, 15.865], [7.755, 9.486, 5.712], [6.931, 1.698, 5.488], [5.434, 4.803, 12.263], [2.653, 5.368, 12.587], [6.109, 5.636, 8.12], [7.339, 0.576, 7.848], [0.069, 3.698, 10.409], [2.779, 5.827, 8.726], [5.842, 5.8, 6.533], [6.678, 1.872, 8.615], [9.803, 2.257, 8.293], [6.895, 0.259, 6.29], [4.19, 8.663, 9.657], [4.13, 5.156, 13.204], [0.22, 6.582, 12.277], [10.271, 7.116, 8.505], [10.006, 3.238, 6.974], [9.085, 7.543, 19.81], [5.475, 0.681, 11.861], [5.298, 10.439, 6.292], [5.824, 5.703, 10.975], [6.226, 2.098, 11.633], [10.113, 4.796, 7.42], [2.876, 5.554, 7.126], [8.895, 7.682, 9.164], [7.022, 2.003, 10.203], [10.074, 2.488, 12.635], [7.339, 8.974, 12.04], [8.969, 8.993, 11.842], [3.386, 10.263, 15.233], [8.03, 8.326, 7.959], [3.121, 5.9, 11.136], [1.516, 6.285, 6.541], [4.496, 8.92, 11.263], [0.141, 1.026, 12.216], [4.183, 9.732, 8.458], [7.079, 2.227, 12.997], [0.881, 2.665, 6.325], [4.234, 6.1, 6.402], [9.25, 8.81, 10.263], [3.409, 4.702, 16.304], [2.666, 8.142, 9.726], [2.222, 6.62, 10.022], [3.01, 3.944, 6.932], [10.464, 6.344, 7.081], [6.355, 4.455, 5.718], [4.367, 0.51, 7.495], [5.94, 0.419, 16.845], [0.454, 1.118, 10.603], [6.296, 6.352, 9.568], [2.219, 2.569, 7.244], [7.271, 3.165, 6.132], [0.368, 2.362, 9.545], [5.41, 7.679, 9.32], [9.401, 7.14, 6.075], [5.075, 1.674, 8.398], [3.582, 10.15, 20.829], [9.178, 10.08, 25.084], [1.639, 9.887, 19.071], [7.024, 2.898, 17.81], [5.677, 8.617, 23.691], [9.171, 6.089, 21.342], [2.178, 0.84, 23.504], [2.178, 3.365, 23.692], [7.428, 0.874, 25.46], [3.377, 6.52, 17.163], [0.235, 4.638, 21.912], [4.159, 7.247, 21.802], [7.427, 7.498, 23.98], [3.926, 6.125, 25.452], [0.403, 2.147, 21.853], [0.37, 8.608, 20.228], [2.178, 10.082, 25.085], [3.929, 8.932, 25.512], [9.176, 0.834, 23.501], [5.807, 5.882, 21.366], [2.904, 2.364, 15.035], [7.306, 1.754, 21.797], [1.428, 0.703, 13.183], [9.729, 3.768, 17.267], [5.437, 0.857, 21.371], [3.928, 0.874, 25.455], [2.178, 8.615, 23.693], [1.417, 7.232, 17.843], [5.678, 6.091, 23.499], [2.124, 0.8, 21.351], [3.927, 2.25, 23.985], [9.177, 3.36, 23.696], [5.678, 4.834, 25.081], [7.424, 3.684, 25.51], [3.926, 7.501, 23.982], [9.126, 0.949, 21.351], [7.426, 8.932, 25.507], [5.239, 8.952, 16.13], [7.471, 4.879, 20.604], [0.429, 3.681, 25.51], [9.244, 2.67, 19.975], [5.678, 10.083, 25.084], [9.179, 8.611, 23.692], [0.425, 6.122, 25.46], [8.405, 7.801, 17.513], [2.172, 7.786, 20.392], [9.181, 6.084, 23.5], [4.146, 8.347, 19.878], [2.172, 6.089, 23.502], [3.928, 3.684, 25.51], [4.861, 7.065, 16.019], [2.707, 5.861, 21.047], [0.427, 7.495, 23.986], [0.201, 7.317, 21.83], [8.19, 4.277, 18.713], [4.177, 8.681, 17.89], [0.428, 8.931, 25.512], [7.427, 6.125, 25.452], [5.4, 3.165, 15.019], [2.177, 4.833, 25.084], [7.426, 2.247, 23.986], [1.951, 4.243, 19.92], [4.255, 4.702, 21.375], [0.428, 2.246, 23.984], [5.677, 3.366, 23.69], [1.613, 0.956, 16.921], [3.826, 1.954, 21.885], [9.68, 0.082, 19.577], [5.68, 0.84, 23.503], [9.178, 4.832, 25.084], [0.425, 0.872, 25.456], [9.488, 1.137, 17.198], [7.302, 8.597, 20.372], [9.787, 7.164, 15.952], [5.738, 1.748, 17.816], [5.795, 9.426, 20.868], [5.704, 9.538, 12.34], [9.441, 2.543, 16.16], [10.229, 9.119, 17.657], [5.526, 1.348, 19.446], [0.768, 8.064, 16.332], [1.228, 1.842, 19.563], [5.175, 3.32, 11.607], [0.362, 3.6, 20.451], [7.14, 8.512, 16.266], [1.945, 0.732, 15.033], [6.656, 4.713, 13.336], [0.244, 2.194, 15.197], [1.77, 4.001, 12.45], [3.685, 6.287, 19.198], [0.486, 0.57, 18.341], [4.269, 2.508, 17.288], [7.494, 7.189, 21.905], [1.591, 6.476, 13.167], [7.475, 9.174, 18.815], [0.54, 10.072, 21.609], [6.006, 7.245, 19.878], [2.264, 7.439, 15.562], [8.204, 9.653, 21.401], [5.369, 9.258, 13.908], [9.937, 5.041, 19.63], [8.054, 3.118, 15.178]]}, "structure_after_r2SCAN": {"cell_angstrom": [10.5, 10.5, 31.0], "elements": "O Si O O O O O O O O O O O Si Si Si O O Si Si O O O O Si Si O Si Si O Si O Si O O O O Si O Si Si O O O Si O O O O O Si O O O O O O O Si O Si O Si O O Si Si Si Si O O O O Hf O O O Hf O O O Hf O O Hf O O Hf Hf O O Hf O O O O Hf O O O O Hf Hf O Hf O Hf Hf O Hf O O O Hf O O Hf O O Hf O O O Hf Hf O Hf O O O O Hf Hf O O Hf O O O O O Hf O O V O V O V V O O W O O W O W O O O O W O O O O O O O O O O O", "tags": "100110001110111100110010000011100110110001111101011010011110000111001100121121222111221122211111122121222221211212221121221121112212211221112221111111111111111111111111111111", "positions_angstrom": [[8.115, 6.132, 17.598], [8.002, 7.991, 6.374], [7.133, 3.147, 7.745], [7.894, 6.6, 9.823], [9.958, 5.124, 12.498], [8.863, 3.274, 5.837], [6.727, 7.056, 5.987], [1.797, 2.548, 8.824], [9.754, 7.738, 12.614], [1.156, 9.809, 15.076], [0.774, 6.602, 10.734], [3.029, 1.208, 6.91], [9.76, 10.321, 12.43], [7.084, 3.498, 14.108], [0.258, 3.803, 12.026], [4.285, 3.42, 15.758], [7.755, 9.486, 5.712], [6.931, 1.698, 5.488], [5.498, 4.843, 12.252], [2.711, 5.36, 12.59], [6.109, 5.636, 8.12], [7.339, 0.576, 7.848], [0.075, 3.676, 10.412], [2.779, 5.827, 8.726], [5.842, 5.8, 6.533], [6.678, 1.872, 8.615], [9.803, 2.257, 8.293], [6.895, 0.259, 6.29], [4.214, 8.674, 9.654], [4.194, 5.164, 13.201], [0.252, 6.526, 12.292], [10.271, 7.116, 8.505], [10.006, 3.238, 6.974], [9.387, 7.689, 19.613], [5.593, 0.751, 12.091], [5.298, 10.439, 6.292], [5.803, 5.727, 10.936], [6.33, 2.142, 11.67], [10.113, 4.796, 7.42], [2.876, 5.554, 7.126], [8.895, 7.682, 9.164], [7.029, 1.968, 10.197], [10.18, 2.425, 12.617], [7.465, 9.092, 12.009], [9.094, 8.991, 11.836], [3.736, 10.412, 15.075], [8.03, 8.326, 7.959], [3.17, 5.921, 11.147], [1.516, 6.285, 6.541], [4.597, 9.037, 11.206], [0.326, 1.004, 12.188], [4.183, 9.732, 8.458], [7.318, 2.378, 12.914], [0.881, 2.665, 6.325], [4.234, 6.1, 6.402], [9.315, 8.805, 10.245], [3.672, 4.832, 16.168], [2.697, 8.142, 9.765], [2.252, 6.615, 10.039], [3.01, 3.944, 6.932], [10.464, 6.344, 7.081], [6.355, 4.455, 5.718], [4.367, 0.51, 7.495], [6.226, 0.559, 16.68], [0.512, 1.088, 10.556], [6.299, 6.37, 9.553], [2.219, 2.569, 7.244], [7.271, 3.165, 6.132], [0.373, 2.35, 9.54], [5.42, 7.692, 9.278], [9.401, 7.14, 6.075], [5.075, 1.674, 8.398], [3.855, 10.248, 20.726], [9.441, 10.202, 24.881], [1.913, 10.052, 18.965], [7.321, 3.054, 17.615], [5.94, 8.739, 23.488], [9.438, 6.218, 21.144], [2.441, 0.962, 23.301], [2.441, 3.487, 23.489], [7.691, 0.996, 25.257], [3.678, 6.637, 17.056], [0.618, 4.813, 21.684], [4.409, 7.358, 21.62], [7.69, 7.62, 23.777], [4.189, 6.246, 25.248], [0.682, 2.309, 21.635], [0.645, 8.738, 20.1], [2.441, 10.204, 24.882], [4.192, 9.054, 25.308], [9.439, 0.956, 23.298], [6.04, 6.001, 21.168], [3.249, 2.504, 14.871], [7.574, 1.883, 21.604], [1.703, 0.822, 13.047], [10.053, 4.029, 17.101], [5.696, 0.964, 21.199], [4.191, 0.996, 25.252], [2.441, 8.737, 23.49], [1.718, 7.47, 17.678], [5.941, 6.213, 23.296], [2.39, 0.941, 21.126], [4.19, 2.371, 23.782], [9.44, 3.482, 23.492], [5.941, 4.956, 24.878], [7.688, 3.806, 25.307], [4.189, 7.622, 23.779], [9.382, 1.096, 21.155], [7.69, 9.054, 25.304], [5.534, 9.062, 16.044], [7.728, 5.035, 20.381], [0.692, 3.803, 25.307], [9.507, 2.84, 19.777], [5.942, 10.205, 24.881], [9.442, 8.733, 23.489], [0.688, 6.244, 25.257], [8.724, 7.967, 17.282], [2.414, 7.874, 20.246], [9.444, 6.206, 23.296], [4.388, 8.465, 19.734], [2.435, 6.21, 23.298], [4.191, 3.806, 25.307], [5.246, 7.148, 16.031], [2.912, 5.954, 20.943], [0.69, 7.617, 23.782], [0.44, 7.458, 21.664], [8.46, 4.468, 18.51], [4.425, 8.85, 17.756], [0.691, 9.053, 25.309], [7.69, 6.247, 25.249], [5.731, 3.294, 14.984], [2.44, 4.954, 24.88], [7.69, 2.369, 23.783], [2.22, 4.394, 19.653], [4.476, 4.825, 21.229], [0.691, 2.368, 23.781], [5.94, 3.488, 23.487], [1.923, 1.025, 16.731], [4.079, 2.08, 21.665], [9.902, 0.23, 19.355], [5.943, 0.962, 23.3], [9.441, 4.954, 24.881], [0.688, 0.994, 25.253], [9.796, 1.4, 17.01], [7.566, 8.705, 20.175], [10.149, 7.296, 15.746], [6.041, 1.894, 17.656], [6.065, 9.548, 20.659], [5.818, 9.564, 12.324], [9.795, 2.808, 15.986], [10.538, 9.351, 17.372], [5.857, 1.48, 19.278], [1.125, 8.212, 16.114], [1.449, 1.996, 19.312], [5.258, 3.341, 11.637], [0.646, 3.743, 20.218], [7.468, 8.695, 16.042], [2.293, 0.872, 14.894], [6.79, 4.856, 13.232], [0.63, 2.474, 15.075], [1.842, 3.99, 12.402], [3.967, 6.416, 19.058], [0.714, 0.657, 18.146], [4.541, 2.644, 17.183], [7.759, 7.32, 21.683], [1.625, 6.441, 13.18], [7.759, 9.262, 18.603], [0.778, 10.238, 21.43], [6.256, 7.375, 19.689], [2.637, 7.583, 15.383], [8.463, 9.79, 21.184], [5.488, 9.095, 13.837], [10.207, 5.206, 19.439], [8.406, 3.386, 14.989]]}, "notes_on_the_results": {"note": "This is one small cell. Its step scatters from cell to cell by 0.6 to 1.2 V, depending on the layer, so only the mean of many is a prediction. A state's shares are as the DFT code divides it among the atoms, and another division would give other shares. In 26 of the 107 cells in the mean, cutting 3 bonds or fewer would part the two films. The other 81 have a mean shift of −0.27 ± 0.08 V."}, "run_times": ["melt and quench of 2 cells with the learned potential PET-MAD, 64 runs (174 atoms): 2,150 to 5,982 s each on 4 vCPUs (AMD EPYC, Intel Xeon).", "r²SCAN relaxation, 128 runs (174 atoms): 134 to 1,128 s each on 16 vCPUs (AMD EPYC, Intel Xeon).", "HSE06 single point (174 atoms): 727 s on 16 vCPUs (AMD EPYC)."]}